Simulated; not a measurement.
{"formula": "Na2MnSn2S6", "space_group": "C2/m", "property": "altermagnetism and spin splitting", "method": {"name": "r²SCAN", "program": "dft", "known_error": "Its classing of a given order agreed with a second analysis for all 137 antiferromagnets in our tests, so it is as sure as the calculated order and structure."}, "notes": ["These values belong to the calculated collinear order, which may well not be the real one, and another order would have others.", "The values leave out spin–orbit coupling.", "The remaining notes are on the crystal's structure and ground state.", "r²SCAN can choose the wrong magnetic order, or give one to a crystal that really has none."], "caution": "The crystal's structure or ground state is in some doubt; see the notes after the results.", "values": {"is_altermagnet": false, "largest_spin_moment_within_a_sphere_μB": 4.37}, "structure": {"cell": {"a": 6.448, "b": 11.168, "c": 7.104, "beta": 107.74}, "sites": [["Na", "4g", 0, 0.1646, 0], ["Mn", "2c", 0, 0, 0.5], ["Sn", "4h", 0, 0.332, 0.5], ["S", "4i", 0.2668, 0, 0.2925], ["S", "8j", 0.2395, 0.171, 0.7141]], "relaxed_in": "r²SCAN", "starting_structure": "a calculated one from the Alexandria database"}, "ground_state": {"method": "r²SCAN", "program": "dft", "energy_above_hull_meV_per_atom": 0, "magnetic_order": "antiferromagnetic"}, "notes_on_the_results": {"notes": ["In the calculated order, spins are opposed in 2/3 of the Mn–Mn pairs at 6.45 Å and in none at 7.10 Å. The real crystal's pattern can be another.", "It isn't an altermagnet, since a translation takes one spin's atoms to the other's, which makes the two spins' bands the same at every k-point. None of the orders that were searched is one.", "The remaining notes are on the crystal's structure and ground state.", "Without a U, the gap in r²SCAN of a compound with moments on an open d shell can be several times too narrow."]}}